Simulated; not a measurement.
{"formula": "La2Ni3AgGa4", "space_group": "P-4m2", "property": "electric field gradients and quadrupole couplings", "method": {"name": "r²SCAN", "program": "our DFT code", "known_error": "In our tests on 74 crystals, 83 quadrupole couplings of various elements lay typically 10% from the measured ones, and within 25% four times in five, though small ones can be far off."}, "notes": ["The gradients are for atoms at rest. Vzz is the tensor's principal value of largest size. A coupling is the size of eQVzz/h, for the isotope's tabulated quadrupole moment Q (Stone, IAEA, INDC(NDS)-0833, 2021). A site's number counts its element's sites in the structure's order."], "caution": "Some of these results are doubtful; see the notes after them.", "structure": {"cell": {"a": 4.271, "c": 10.002}, "sites": [["La", "2g", 0, 0.5, 0.2574], ["Ni", "1a", 0, 0, 0], ["Ni", "2g", 0, 0.5, 0.6226], ["Ag", "1b", 0.5, 0.5, 0], ["Ga", "1c", 0.5, 0.5, 0.5], ["Ga", "1d", 0, 0, 0.5], ["Ga", "2g", 0, 0.5, 0.8619]], "relaxed_in": "r²SCAN", "starting_structure": "a calculated one from the Alexandria database"}, "values": {"sites": {"La": {"Vzz_1e21_V_per_m2": 5.45, "asymmetry": 0.12, "isotope": "139La", "quadrupole_coupling_size_MHz": 27.2, "highest_NQR_line_MHz": 5.81}, "Ni1": {"Vzz_1e21_V_per_m2": -0.17, "asymmetry": 0.0, "isotope": "61Ni", "quadrupole_coupling_size_MHz": 0.65, "highest_NQR_line_MHz": 0.325}, "Ni2": {"Vzz_1e21_V_per_m2": -1.39, "asymmetry": 0.29, "isotope": "61Ni", "quadrupole_coupling_size_MHz": 5.46, "highest_NQR_line_MHz": 2.77}, "Ag": {"Vzz_1e21_V_per_m2": 4.21, "asymmetry": 0.0}, "Ga1": {"Vzz_1e21_V_per_m2": -2.48, "asymmetry": 0.0, "Vzz_axis": "along c", "isotope": "69Ga", "quadrupole_coupling_size_MHz": 10.3, "highest_NQR_line_MHz": 5.13}, "Ga2": {"Vzz_1e21_V_per_m2": -2.45, "asymmetry": 0.0, "Vzz_axis": "along c", "isotope": "69Ga", "quadrupole_coupling_size_MHz": 10.1, "highest_NQR_line_MHz": 5.07}, "Ga3": {"Vzz_1e21_V_per_m2": -1.89, "asymmetry": 0.85, "Vzz_axis": "along c (towards a neighbouring Ni)", "isotope": "69Ga", "quadrupole_coupling_size_MHz": 7.83, "highest_NQR_line_MHz": 4.36}}}, "ground_state": {"method": "r²SCAN", "program": "our DFT code", "energy_above_hull_meV_per_atom": 55, "magnetic_order": "none"}, "notes_on_the_results": {"notes": ["By Löwdin's projections, Ga1's p orbital along the axis of Vzz holds 0.84 electrons, and the two across it 0.75 each on average; Ga2's p orbital along the axis of Vzz holds 0.83 electrons, and the two across it 0.75 each on average; Ga3's p orbital along the axis of Vzz holds 0.85 electrons, and the two across it 0.85 each on average. These counts move charge from anions to cations, so they compare only between sites with like neighbours, and to about 0.03 electron. In our tests an imbalance of under 0.2 electron followed the gradient poorly.", "The gradient at Ni1 and Ni2 is less sure than the known error says. In our repeats of gradients over 0.3 × 10²¹ V/m² that passed our other checks, our DFT code's and VASP's sizes differed by over a quarter at 17 of 48 sites of Ni and 12 of 44 of Ir, against 4% of all others.", "At La, Ni1, Ni2 and Ag, a coarser mesh of k-points may change the gradient by up to a quarter, or by 0.04 × 10²¹ V/m² where it is small.", "Where the asymmetry is near 1, Vzz's sign and axis say little."]}, "run_times": {"this_property": ["Our DFT code, r²SCAN single point with electric field gradients (10 atoms, 2,250 k-points): 43 s on 16 vCPUs (AMD EPYC).", "Our DFT code, r²SCAN single point with electric field gradients (10 atoms, 1,024 k-points): 80 s on 4 vCPUs (AMD EPYC).", "Our DFT code, r²SCAN single point (10 atoms, 486 k-points): 58 s on 4 vCPUs (AMD EPYC).", "Together these used 21 vCPU-minutes."]}}